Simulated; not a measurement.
{"formula": "CsRb2Br3", "space_group": "Immm", "property": "spin–orbit splittings at the band edges", "method": {"name": "r²SCAN with spin–orbit coupling", "program": "dft", "known_error": "In our tests on 11 semiconductors with no atom heavier than tellurium, r²SCAN's split-off energies were typically 5% under the measured ones (in Carrier and Wei, arXiv:cond-mat/0403409), while its gaps are usually too narrow, and its spin splittings have had only one test against measurement (Sakano et al., arXiv:1205.3005)."}, "notes": ["The bands, and so the gap, were made self-consistent with spin–orbit coupling, with no atom moved.", "The crystal has an inversion, which with time reversal keeps every level twofold, so no band's spins are split.", "The remaining notes are on the crystal's structure and ground state.", "The gap of a halide in r²SCAN+rVV10 is typically 25 to 35% too narrow, by our tests."], "caution": "Some of these results are doubtful; see the notes after them.", "structure": {"cell": {"a": 4.913, "b": 6.996, "c": 14.832}, "sites": [["Cs", "2a", 0, 0, 0], ["Rb", "4i", 0, 0, 0.3349], ["Br", "2d", 0.5, 0, 0.5], ["Br", "4j", 0.5, 0, 0.1759]], "relaxed_in": "r²SCAN+rVV10", "starting_structure": "a calculated one from the Alexandria database"}, "values": {"r²SCAN_gap_without_the_coupling_eV": 4.95, "r²SCAN_gap_with_the_coupling_eV": 4.79, "valence_top_at": "Γ", "conduction_bottom_at": "Γ", "valence_spin_splitting_meV": 0, "valence_spin_splitting_coefficient_α_eV_Å": 0, "conduction_spin_splitting_meV": 0, "conduction_spin_splitting_coefficient_α_eV_Å": 0}, "ground_state": {"method": "r²SCAN+rVV10", "program": "dft", "energy_above_hull_meV_per_atom": 22, "magnetic_order": "none"}, "notes_on_the_results": {"notes": ["Without the coupling, the valence edge at Γ has three levels within 14 meV. With it, the second pair of levels there lies 3.1 meV lower than the first, and the third 226 meV lower. The closest fit to one threefold level has a split-off energy of 225 meV. That doesn't count as a value, since without the coupling another level lies only 124 meV beyond them, and may be among those pairs.", "Without the coupling, the conduction edge isn't a threefold level that lies clear of the other bands, so it gets no split-off energy."]}, "run_times": {"this_property": ["r²SCAN single point, 2 runs (6 atoms): 10 s (48 k-points) and 13 s (144 k-points) on 4 vCPUs (Intel Xeon).", "r²SCAN single point with band energies, 2 runs (6 atoms, 48 k-points): 11 s (bands at 16 k-points) and 14 s (bands at 42 k-points) on 4 vCPUs (Intel Xeon).", "r²SCAN+SOC single point with band energies (6 atoms, 48 k-points, with a search for the band edges over many further k-points): 12 s on 16 vCPUs (Intel Xeon).", "Together these used 6.4 vCPU-minutes."]}}